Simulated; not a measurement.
{"material": "amorphous SiO₂/largely crystalline HfO₂ with an oxide layer of 50% La and 50% U", "family": "dipole layers between amorphous silica and largely crystalline hafnia", "design": {"dopant": "U", "codopant": "La", "share": 50}, "added_cations_1e14_per_cm2": {"La": 3.63, "U": 3.63}, "method": "Learned potentials made this structure. NEP89 quenched the two films, and PET-MAD relaxed them, and then, with every mass set to 25 u, melted the middle of the stack at 5000 K, held it at 3200 K for 4.5 ps, cooled it to 1400 K in 9 ps and then to 100 K, and relaxed it. r²SCAN at 500 eV (PAW, Γ point, dipole correction) then relaxed it for up to 12 steps, towards 0.12 eV/Å. Atoms tagged 0 stayed where the potentials put them, and those tagged 2 moved as one body. The undoped stacks' and crystalline oxides' values were calculated beforehand in the DFT code, with the same PAW files. A threshold shift is the vacuum step of a blank, which is the same stack with a layer of HfO₂, less this stack's.", "check_against_measurements": "This method missed its check: for six elements, differences between mean shifts were 0.32 V off, where 0.25 was allowed and predicting no change gives 0.44. That supports a large change's direction, and not its size. The other quantities are unchecked. No measured shift was compared for U.", "limits": "There is no silicon channel, gate metal or fixed charge, and the layer was put at the interface by hand. The potentials have no explicit long-range electrostatics. PET-MAD's energies favour large dipoles more than r²SCAN's do, so it probably exaggerates differences between layers. The slab's free faces can set its gap. The melt's height is fixed by an assumed volume for each oxide, which the added thickness mostly repeats.", "note": "This is one small glass. Its step scatters from glass to glass by 0.6 to 1.2 V, depending on the layer, so only the mean of many is a prediction. A state's shares are as the DFT code divides it among the atoms, and another division would give other shares.", "zero_of_the_shifts": "The blank only adds HfO₂ to HfO₂, which should shift nothing, yet its vacuum step lies 0.26 ± 0.05 V from that of the stack with no layer, for an unknown cause. So the zero of these shifts is unsure by about that much, and those from the blank were mostly more negative than the measured ones.", "threshold_shift_of_all_cells_V": {"mean": -0.339, "standard_error": 0.064, "cells": 125, "mean_from_the_stack_with_no_layer": -0.081}, "r2SCAN": {"vacuum_step_hafnia_less_silica_eV": -0.768, "slab_gap_eV": 1.642, "highest_filled_state_shares": {"O": 0.95, "Si": 0.0, "Hf": 0.04, "U": 0.0, "La": 0.01}, "lowest_empty_state_shares": {"O": 0.11, "Si": 0.0, "Hf": 0.0, "U": 0.89, "La": 0.0}, "threshold_shift_V": 0.02, "largest_force_left_eV_per_angstrom": 0.109, "dopants": {"La": {"effective_coordination_number": 5.42, "oxygen_bond_angstrom": 2.408, "share_of_its_oxygens_on_Si": 0.18, "share_of_its_oxygens_on_Hf": 0.5}, "U": {"effective_coordination_number": 4.4, "oxygen_bond_angstrom": 2.006, "share_of_its_oxygens_on_Si": 0.18, "share_of_its_oxygens_on_Hf": 0.35}}, "Si_O_Si_bridges": 43, "oxygens_on_one_Si": 10, "O_O_bonds": 0}, "structure_from_the_learned_potentials": {"cell_angstrom": [10.5, 10.5, 30.0], "elements": "O Si Si O Si Si O O O O O O O O Si Si O Si O O Si O Si O O O O O O O O O Si Si Si Si O Si O O O O O O O O O Si Si Si O O Si O Si Si Si O O Si O Si O O O O O O O O Si O O O O Hf O Hf Hf O O Hf O O Hf O O O O O O O O O Hf O O O O Hf Hf O Hf Hf Hf O O Hf O Hf O O Hf Hf Hf O Hf O Hf Hf O Hf O O O O O O O O O O O O Hf O O Hf O O Hf Hf O O O U U O O O O O La La La O O O O O O O O O O U U La O O", "tags": "00111101010010011110101010000111100000111001111110000100010111100000100121211221211121122222111212121221122221222221121211111112212111122221121211111111111111111111111111", "positions_angstrom": [[3.792, 8.636, 7.75], [7.759, 6.128, 6.017], [9.786, 1.265, 9.634], [5.282, 9.365, 12.35], [0.003, 8.79, 9.049], [2.336, 9.356, 11.05], [2.529, 9.743, 5.821], [3.983, 5.01, 9.901], [0.84, 8.974, 7.624], [9.67, 7.367, 9.12], [9.82, 1.981, 8.153], [0.315, 0.647, 6.133], [1.084, 8.699, 10.254], [5.934, 2.507, 5.727], [5.158, 8.145, 8.492], [6.394, 0.03, 11.958], [2.471, 9.036, 19.013], [3.168, 1.204, 9.174], [6.174, 1.249, 12.96], [5.305, 6.587, 8.109], [0.722, 0.849, 12.358], [7.894, 6.068, 7.628], [7.824, 3.563, 10.411], [7.062, 10.428, 5.681], [6.438, 3.069, 9.705], [6.581, 5.103, 5.569], [7.075, 1.338, 7.879], [5.059, 8.904, 5.444], [7.426, 7.683, 5.608], [5.272, 8.231, 10.067], [3.174, 8.07, 11.588], [6.27, 0.508, 10.379], [1.359, 2.042, 15.037], [0.003, 4.905, 6.156], [1.467, 10.311, 6.906], [2.9, 5.617, 5.95], [6.392, 8.9, 7.749], [5.436, 4.038, 6.034], [4.091, 3.695, 12.065], [5.334, 6.625, 12.238], [8.696, 2.187, 10.425], [0.161, 3.307, 6.003], [8.515, 2.015, 5.83], [7.415, 4.164, 11.85], [1.884, 10.223, 12.325], [0.479, 1.292, 10.782], [2.853, 2.587, 9.966], [8.991, 9.334, 13.177], [6.095, 1.555, 9.15], [7.073, 1.446, 6.261], [10.377, 5.223, 7.755], [4.625, 1.343, 8.458], [3.629, 8.592, 6.114], [8.71, 4.83, 9.781], [6.535, 8.962, 6.11], [9.963, 1.967, 6.533], [4.356, 5.309, 8.374], [1.699, 4.689, 11.334], [9.2, 5.596, 5.435], [3.048, 3.988, 10.832], [3.188, 10.384, 10.126], [4.809, 8.009, 11.606], [9.601, 10.151, 9.305], [1.372, 5.433, 5.482], [4.016, 4.548, 5.363], [2.956, 5.472, 7.576], [5.168, 4.098, 7.65], [2.117, 0.875, 7.98], [9.548, 4.402, 17.644], [3.246, 7.139, 5.543], [9.157, 5.873, 8.608], [7.771, 9.678, 12.147], [4.275, 7.422, 24.637], [5.005, 7.019, 15.058], [0.778, 10.236, 24.592], [5.943, 0.135, 20.597], [4.274, 9.104, 20.95], [0.777, 3.617, 23.102], [4.278, 8.868, 23.115], [6.032, 7.157, 17.935], [6.029, 5.032, 22.62], [2.528, 4.971, 20.437], [1.243, 6.129, 14.561], [9.66, 7.909, 12.824], [4.276, 3.616, 23.104], [7.786, 1.223, 20.811], [0.047, 1.295, 15.704], [6.029, 10.281, 22.63], [0.776, 4.982, 24.577], [7.775, 10.236, 24.591], [7.779, 4.983, 24.577], [2.527, 5.03, 22.621], [7.379, 6.533, 20.365], [2.946, 0.958, 18.357], [2.474, 0.03, 20.491], [7.774, 2.178, 24.633], [4.288, 6.326, 20.023], [7.774, 7.423, 24.636], [1.36, 3.529, 15.616], [6.026, 6.278, 24.207], [4.41, 8.087, 19.068], [4.275, 2.176, 24.635], [0.777, 8.87, 23.117], [4.169, 2.526, 18.834], [7.627, 2.536, 19.288], [2.528, 2.502, 22.82], [9.527, 7.755, 22.825], [7.777, 8.869, 23.116], [9.526, 10.282, 22.635], [5.957, 5.166, 20.512], [6.026, 7.755, 22.824], [2.526, 10.283, 22.633], [9.526, 6.277, 24.207], [9.525, 1.035, 24.216], [2.526, 6.278, 24.207], [0.846, 1.125, 20.494], [0.558, 8.112, 18.942], [0.777, 2.178, 24.632], [9.608, 0.214, 20.577], [6.026, 1.031, 24.214], [6.041, 1.478, 18.992], [7.704, 8.131, 19.167], [1.257, 6.475, 19.925], [2.807, 3.948, 18.804], [0.875, 3.968, 21.006], [9.366, 7.009, 18.689], [7.666, 1.276, 16.283], [9.526, 2.503, 22.821], [4.281, 10.234, 24.589], [4.337, 3.858, 20.962], [4.278, 4.982, 24.577], [3.784, 8.523, 17.104], [2.291, 8.812, 15.101], [7.622, 6.677, 15.709], [2.478, 10.134, 16.947], [9.528, 5.03, 22.619], [6.025, 2.503, 22.821], [7.775, 3.617, 23.102], [2.527, 7.756, 22.825], [4.144, 1.184, 20.619], [5.668, 4.685, 12.643], [2.527, 1.033, 24.215], [7.717, 9.16, 20.978], [0.777, 7.422, 24.636], [3.398, 5.547, 16.448], [6.614, 8.231, 15.695], [9.157, 0.201, 16.743], [8.482, 9.399, 14.75], [4.796, 2.834, 16.936], [9.427, 9.446, 19.071], [5.773, 4.05, 14.462], [0.682, 9.072, 20.92], [9.626, 5.284, 20.236], [5.267, 1.692, 14.998], [5.73, 4.997, 16.63], [5.616, 9.793, 15.555], [2.66, 1.121, 15.484], [0.57, 9.622, 17.201], [7.853, 9.119, 17.224], [7.709, 3.842, 20.89], [5.953, 9.353, 19.076], [9.174, 1.473, 18.578], [1.191, 2.026, 13.389], [6.213, 4.102, 18.817], [1.102, 6.804, 17.106], [2.878, 7.126, 15.641], [0.017, 5.194, 16.149], [0.097, 5.848, 12.562], [9.938, 0.151, 13.004], [9.549, 4.799, 14.546]]}, "structure_after_r2SCAN": {"cell_angstrom": [10.5, 10.5, 30.0], "elements": "O Si Si O Si Si O O O O O O O O Si Si O Si O O Si O Si O O O O O O O O O Si Si Si Si O Si O O O O O O O O O Si Si Si O O Si O Si Si Si O O Si O Si O O O O O O O O Si O O O O Hf O Hf Hf O O Hf O O Hf O O O O O O O O O Hf O O O O Hf Hf O Hf Hf Hf O O Hf O Hf O O Hf Hf Hf O Hf O Hf Hf O Hf O O O O O O O O O O O O Hf O O Hf O O Hf Hf O O O U U O O O O O La La La O O O O O O O O O O U U La O O", "tags": "00111101010010011110101010000111100000111001111110000100010111100000100121211221211121122222111212121221122221222221121211111112212111122221121211111111111111111111111111", "positions_angstrom": [[3.792, 8.636, 7.75], [7.759, 6.128, 6.017], [9.757, 1.211, 9.584], [5.486, 9.291, 12.396], [0.027, 8.783, 9.06], [2.384, 9.423, 11.045], [2.529, 9.743, 5.821], [3.989, 4.986, 9.91], [0.84, 8.974, 7.624], [9.704, 7.34, 9.161], [9.82, 1.981, 8.153], [0.315, 0.647, 6.133], [1.109, 8.765, 10.275], [5.934, 2.507, 5.727], [5.158, 8.145, 8.492], [6.451, 0.058, 11.857], [2.11, 9.191, 18.545], [3.168, 1.21, 9.153], [6.185, 1.303, 12.801], [5.305, 6.587, 8.109], [0.718, 0.883, 12.232], [7.894, 6.068, 7.628], [7.846, 3.518, 10.381], [7.062, 10.428, 5.681], [6.419, 3.071, 9.726], [6.581, 5.103, 5.569], [7.075, 1.338, 7.879], [5.059, 8.904, 5.444], [7.426, 7.683, 5.608], [5.263, 8.283, 10.056], [3.232, 8.171, 11.654], [6.207, 0.474, 10.297], [1.073, 2.248, 14.787], [0.003, 4.905, 6.156], [1.467, 10.311, 6.906], [2.9, 5.617, 5.95], [6.392, 8.9, 7.749], [5.436, 4.038, 6.034], [3.929, 3.656, 12.045], [5.39, 6.581, 12.063], [8.673, 2.128, 10.399], [0.161, 3.307, 6.003], [8.515, 2.015, 5.83], [7.506, 4.187, 11.802], [2.019, 10.418, 12.259], [0.488, 1.255, 10.651], [2.806, 2.593, 9.906], [8.962, 9.314, 12.95], [6.079, 1.558, 9.126], [7.073, 1.446, 6.261], [10.377, 5.223, 7.755], [4.625, 1.343, 8.458], [3.629, 8.592, 6.114], [8.741, 4.793, 9.757], [6.535, 8.962, 6.11], [9.963, 1.967, 6.533], [4.356, 5.309, 8.374], [1.566, 4.706, 11.17], [9.2, 5.596, 5.435], [2.936, 3.986, 10.778], [3.251, 10.375, 10.071], [4.861, 8.021, 11.596], [9.566, 10.106, 9.252], [1.372, 5.433, 5.482], [4.016, 4.548, 5.363], [2.956, 5.472, 7.576], [5.168, 4.098, 7.65], [2.117, 0.875, 7.98], [9.265, 4.534, 17.271], [3.246, 7.139, 5.543], [9.157, 5.873, 8.608], [7.884, 9.815, 11.838], [3.906, 7.559, 24.159], [4.596, 7.311, 14.542], [0.409, 10.373, 24.114], [5.566, 0.314, 20.14], [3.889, 9.241, 20.476], [0.408, 3.753, 22.624], [3.909, 9.005, 22.637], [5.672, 7.392, 17.387], [5.66, 5.168, 22.142], [2.157, 5.135, 19.961], [0.822, 6.203, 14.243], [9.482, 7.836, 12.588], [3.907, 3.752, 22.626], [7.41, 1.378, 20.345], [-0.235, 1.484, 15.41], [5.66, 10.418, 22.152], [0.407, 5.118, 24.099], [7.406, 10.372, 24.113], [7.41, 5.119, 24.099], [2.158, 5.167, 22.143], [6.988, 6.705, 19.859], [2.529, 1.122, 17.964], [2.096, 0.184, 20.042], [7.405, 2.315, 24.155], [3.953, 6.464, 19.492], [7.405, 7.559, 24.158], [1.057, 3.728, 15.371], [5.657, 6.414, 23.729], [4.039, 8.254, 18.613], [3.906, 2.313, 24.157], [0.408, 9.006, 22.639], [3.739, 2.68, 18.426], [7.264, 2.691, 18.83], [2.159, 2.638, 22.342], [9.158, 7.892, 22.347], [7.408, 9.006, 22.638], [9.157, 10.418, 22.157], [5.614, 5.31, 20.054], [5.657, 7.892, 22.346], [2.157, 10.419, 22.155], [9.157, 6.413, 23.729], [9.156, 1.171, 23.738], [2.157, 6.414, 23.729], [0.476, 1.282, 20.091], [0.198, 8.268, 18.489], [0.408, 2.315, 24.154], [9.237, 0.372, 20.124], [5.657, 1.167, 23.736], [5.644, 1.686, 18.558], [7.338, 8.306, 18.699], [0.889, 6.633, 19.458], [2.41, 4.124, 18.32], [0.511, 4.133, 20.52], [9.006, 7.177, 18.169], [7.393, 1.446, 15.916], [9.157, 2.64, 22.344], [3.912, 10.371, 24.111], [3.977, 3.995, 20.436], [3.909, 5.118, 24.099], [3.402, 8.68, 16.639], [1.846, 9.017, 14.69], [7.199, 6.873, 15.204], [2.108, 10.286, 16.539], [9.158, 5.167, 22.142], [5.656, 2.639, 22.343], [7.406, 3.754, 22.625], [2.158, 7.893, 22.347], [3.764, 1.332, 20.193], [5.616, 4.645, 12.352], [2.158, 1.169, 23.737], [7.384, 9.315, 20.497], [0.408, 7.559, 24.158], [3.069, 5.752, 15.925], [6.24, 8.457, 15.257], [8.846, 0.352, 16.394], [8.298, 9.477, 14.449], [4.439, 3.028, 16.549], [9.05, 9.629, 18.569], [5.684, 4.157, 14.178], [0.294, 9.225, 20.428], [9.253, 5.444, 19.775], [4.917, 1.865, 14.647], [5.391, 5.214, 16.244], [5.253, 10.038, 15.252], [2.376, 1.317, 15.167], [0.206, 9.768, 16.783], [7.428, 9.344, 16.798], [7.34, 3.993, 20.436], [5.58, 9.521, 18.633], [8.857, 1.635, 18.175], [0.947, 2.208, 13.14], [5.999, 4.328, 18.324], [0.835, 7.038, 16.684], [2.53, 7.342, 15.15], [-0.281, 5.385, 15.829], [-0.332, 5.692, 12.25], [10.059, 0.009, 12.88], [9.174, 4.852, 14.305]]}, "run_times": ["melt and quench of 2 cells with the learned potential PET-MAD, 64 runs (170 atoms): 2,102 to 7,234 s each on 4 vCPUs (AMD EPYC, Intel Xeon).", "r²SCAN relaxation, 128 runs (170 atoms): 391 to 4,549 s each on 16 vCPUs (AMD EPYC, Intel Xeon).", "HSE06 single point, 4 runs (170 atoms): 601 to 2,364 s each on 16 vCPUs (AMD EPYC, Intel Xeon)."]}